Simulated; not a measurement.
{"formula": "CuI", "space_group": "P3m1", "property": "band gap", "method": {"name": "HSE06, without phonons or spin–orbit coupling, but for the values that name the coupling", "program": "dft", "known_error": "In our tests on 80 compounds of Cu or Ag, HSE06 missed the measured gap by 0.35 eV on average, and was usually too narrow."}, "notes": ["The change that spin–orbit coupling makes to the gap is from HSE06 made self-consistent with it.", "The remaining notes are on the crystal's structure and ground state.", "r²SCAN binds monovalent Cu in halides too weakly against divalent Cu and the metal, by 0.3 to 0.5 eV for each Cu atom in our tests against measurement. So it makes the real CuCl, CuBr and CuI unstable, and halides with less Cu too stable."], "structure": {"cell": {"a": 4.098, "c": 21.589}, "sites": [["Cu", "1a", 0, 0, 0], ["Cu", "1a", 0, 0, 0.3338], ["Cu", "1a", 0, 0, 0.6669], ["Cu", "1b", "1/3", "2/3", 0.2718], ["Cu", "1b", "1/3", "2/3", 0.9379], ["Cu", "1c", "2/3", "1/3", 0.6048], ["I", "1a", 0, 0, 0.2146], ["I", "1a", 0, 0, 0.5477], ["I", "1a", 0, 0, 0.8808], ["I", "1b", "1/3", "2/3", 0.0573], ["I", "1b", "1/3", "2/3", 0.3911], ["I", "1c", "2/3", "1/3", 0.7242]], "relaxed_in": "r²SCAN+rVV10", "starting_structure": "a calculated one from the Materials Project"}, "values": {"band_gap_eV": 2.95, "gap_type": "direct", "valence_top_at": "Γ", "conduction_bottom_at": "Γ", "least_direct_gap_eV": 2.95, "band_gap_with_spin_orbit_eV": 2.64, "least_direct_gap_with_spin_orbit_eV": 2.64}, "measured": ["Measured on CuI (F-43m): band gap 3.0 eV.", "Measured on CuI (F-43m): band gap 2.95 eV (298 K).", "Measured on CuI (F-43m): band gap 2.95 eV.", "Measured on CuI (F-43m): band gap 3.0 eV (approximate).", "Measured on CuI (F-43m): band gap 3.12 eV.", "Measured on CuI (zincblende, F-43m): band gap 3.1 eV."], "ground_state": {"method": "r²SCAN+rVV10", "program": "dft", "energy_above_hull_meV_per_atom": 13, "band_gap_eV": 2.09, "band_gap_with_spin_orbit_eV": 1.86, "magnetic_order": "none"}, "run_times": {"this_property": ["HSE06 single point with band energies (12 atoms, 36 k-points, bands at 2 k-points): 49 s on 16 vCPUs (AMD EPYC).", "HSE06 single point (12 atoms, 16 k-points): 20 s on 16 vCPUs (AMD EPYC).", "HSE06+SOC single point (12 atoms, 16 k-points): 1.9 min on 16 vCPUs (AMD EPYC).", "Together these used 49 vCPU-minutes."]}}